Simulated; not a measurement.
{"formula": "Rb2(SH)I", "space_group": "P2_1/m", "property": "electric field gradients and quadrupole couplings", "method": {"name": "r²SCAN+rVV10", "program": "dft", "known_error": "In our tests on 74 crystals, 83 quadrupole couplings of various elements lay typically 10% from the measured ones, and within 25% four times in five, though small ones can be far off."}, "notes": ["The gradients are for atoms at rest. Vzz is the tensor's principal value of largest size. A coupling is the size of eQVzz/h, for the isotope's tabulated quadrupole moment Q (Stone, IAEA, INDC(NDS)-0833, 2021). A site's number counts its element's sites in the structure's order.", "Spin–orbit coupling is left out, which can move the gradients at and beside I. In our tests it moved some heavy elements' by next to nothing, and Bi's in Bi₂Se₃ by over half.", "Our tests had no ²H.", "The remaining notes are on the crystal's structure and ground state.", "The gap in r²SCAN+rVV10 is typically 20 to 30% too narrow, by our tests."], "values": {"sites": {"Rb1": {"Vzz_1e21_V_per_m2": 0.96, "asymmetry": 0.44, "isotope": "87Rb", "quadrupole_coupling_size_MHz": 3.09, "highest_NQR_line_MHz": 1.6}, "Rb2": {"Vzz_1e21_V_per_m2": 2.37, "asymmetry": 0.39, "isotope": "87Rb", "quadrupole_coupling_size_MHz": 7.64, "highest_NQR_line_MHz": 3.91}, "H": {"Vzz_1e21_V_per_m2": 2.27, "asymmetry": 0.0, "isotope": "2H", "quadrupole_coupling_size_MHz": 0.157, "highest_NQR_line_MHz": 0.118}, "S": {"Vzz_1e21_V_per_m2": 19.5, "asymmetry": 0.04, "isotope": "33S", "quadrupole_coupling_size_MHz": 32.8, "highest_NQR_line_MHz": 16.4}, "I": {"Vzz_1e21_V_per_m2": -1.59, "asymmetry": 0.2, "Vzz_axis": "at 27° to its shortest bond (to Rb)", "isotope": "127I", "quadrupole_coupling_size_MHz": 26.5, "highest_NQR_line_MHz": 7.87}}}, "structure": {"cell": {"a": 7.11, "b": 5.168, "c": 9.529, "beta": 99.32}, "sites": [["Rb", "2e", 0.2141, 0.25, 0.3559], ["Rb", "2e", 0.2659, 0.25, 0.9039], ["H", "2e", 0.6348, 0.25, 0.7575], ["S", "2e", 0.7684, 0.25, 0.8751], ["I", "2e", 0.7171, 0.25, 0.3675]], "relaxed_in": "r²SCAN+rVV10", "starting_structure": "a calculated one from the Alexandria database"}, "ground_state": {"method": "r²SCAN+rVV10", "program": "dft", "energy_above_hull_meV_per_atom": 13, "magnetic_order": "none"}, "notes_on_the_results": {"notes": ["By Löwdin's projections, I's p orbital along the axis of Vzz holds 1.92 electrons, and the two across it 1.92 each on average. These counts move charge from anions to cations, so they compare only between sites with like neighbours, and to about 0.03 electron. In our tests an imbalance of under 0.2 electron followed the gradient poorly."]}, "run_times": {"this_property": ["r²SCAN+rVV10 single point with electric field gradients (10 atoms, 120 k-points): 7 s on 16 vCPUs (Intel Xeon).", "r²SCAN+rVV10 single point (10 atoms, 120 k-points): 6 s on 16 vCPUs (AMD EPYC).", "Together these used 3.5 vCPU-minutes."]}}